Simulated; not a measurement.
{"formula": "ErCo(CN)6", "space_group": "P6_3/mmc", "property": "elastic stiffness", "method": {"name": "r²SCAN, from the stresses under strains of about 1% with the atoms relaxed, at 0 K", "program": "our DFT code", "known_error": "In our tests of r²SCAN on semiconductors and insulators without moments, the bulk modulus was typically 6% from the measured one (167 crystals), and the shear modulus 4%, mostly too high (57)."}, "notes": ["The constants are the independent ones, in Voigt's notation, with x along a and y in the plane of a and b.", "The first three moduli are a polycrystal's, as Hill's means of Reuss's and Voigt's bounds, and they give the sound speeds and the Debye temperature. The hydrostatic bulk modulus is a single crystal's, in the limit of zero pressure. The minimum conductivity is Cahill's estimate of what vibrations alone would carry in the same solid fully disordered, at high temperature, and isn't the crystal's.", "An elastically stable crystal can still have unstable vibrations.", "With 4f held in the core, any softening from those electrons' order or their response to a strain is left out. In our tests on 19 such crystals of trivalent lanthanides, eight of them elements, the bulk modulus was typically 4% from the measured one.", "The remaining notes are on the crystal's structure and ground state.", "Er is calculated as trivalent, with its 4f electrons held in the core, so their moment and levels are left out. Its PAW file is pslibrary's, regenerated with an added f projector that was set by agreement with VASP.", "The gap in r²SCAN is usually too narrow, but the 4f levels that are left out, above all Pr's and Tb's, can really lie inside a wide gap, and make the real one narrower still.", "r²SCAN puts the magnetic metals Cr, Fe and Co too low in energy beside many of their compounds, so this crystal's energy above the hull may be too high."], "caution": "Some of these results are doubtful; see the notes after them.", "structure": {"cell": {"a": 7.368, "c": 12.926}, "sites": [["Er", "2c", "1/3", "2/3", 0.25], ["Co", "2a", 0, 0, 0], ["C", "12k", 0.119, 0.238, 0.0838], ["N", "12k", 0.1921, 0.3842, 0.1369]], "relaxed_in": "r²SCAN", "starting_structure": "a measured one from the Crystallography Open Database"}, "values": {"bulk_modulus_GPa": 58.6, "shear_modulus_GPa": 16.6, "young_modulus_GPa": 45.6, "poisson_ratio": 0.37, "elastically_stable": true, "elastic_constants_GPa": {"C11": 64.6, "C12": 49.6, "C13": 57.6, "C33": 82.3, "C44": 43.4}, "density_g_per_cm3": 2.09, "hydrostatic_bulk_modulus_GPa": 57.1, "bulk_modulus_bounds_GPa": [57.1, 60.1], "shear_modulus_bounds_GPa": [11.3, 22.0], "universal_anisotropy_index": 4.8, "bulk_over_shear_modulus": 3.52, "young_moduli_along_x_y_z_GPa": [20.7, 20.7, 24.2], "linear_compressibilities_along_x_y_z_per_TPa": [8.94, 8.94, -0.36], "longitudinal_sound_speed_km_per_s": 6.22, "transverse_sound_speed_km_per_s": 2.82, "mean_sound_speed_km_per_s": 3.18, "debye_temperature_K": 339, "minimum_lattice_thermal_conductivity_W_per_m_K": 0.85}, "ground_state": {"method": "r²SCAN", "program": "our DFT code", "energy_above_hull_meV_per_atom": 234, "magnetic_order_without_4f_moments": "none"}, "notes_on_the_results": {"notes": ["The crystal is so anisotropic that its polycrystal's shear modulus, and what follows from that, is only a rough guide."]}, "run_times": {"this_property": ["Our DFT code, r²SCAN relaxation in a fixed cell for the elastic constants, 5 runs (28 atoms, 48 k-points): from 11 s (2 steps) to 31 s (5 steps) on 16 vCPUs (AMD EPYC), summing to 97 s."]}}